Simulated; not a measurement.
{"formula": "MoGaGe", "space_group": "P3_212", "property": "Bader charges", "method": {"name": "r²SCAN, with Bader's analysis of the density", "program": "our DFT code", "known_error": "In our tests on over 100 crystals, our DFT code's and VASP's mean charges of an element differed by 0.01 e in the median, and by about 0.3 e at most, in perchlorates, where our DFT code's match a calculation with all the electrons."}, "notes": ["A Bader charge is not an oxidation state: in a salt it's usually smaller, and in an alloy it also counts how the atoms share the space.", "Our own script averages the atoms' charges, and gives any maximum of the density on a bond between two like atoms of a non-metal or metalloid to those atoms.", "Electrons between the atoms, as in an electride, count as an atom's unless the density has a maximum there."], "structure": {"cell": {"a": 4.842, "c": 6.659}, "sites": [["Mo", "3a", 0.1621, 0.8379, "2/3"], ["Ga", "3a", 0.4973, 0.5027, "2/3"], ["Ge", "3a", 0.8277, 0.1723, "2/3"]], "relaxed_in": "r²SCAN", "starting_structure": "a calculated one, made by putting other elements into a structure from the Materials Project or the Crystallography Open Database and relaxing it with the learned potential PET-OMat"}, "values": {"mean_charges_e": {"Mo": 0.32, "Ga": 0.06, "Ge": -0.38}, "mean_basin_volumes_Å3": {"Mo": 15.7, "Ga": 13.4, "Ge": 15.9}}, "ground_state": {"method": "r²SCAN", "program": "our DFT code", "energy_above_hull_meV_per_atom": 20, "magnetic_order": "none"}, "run_times": {"this_property": ["Our DFT code, r²SCAN single point with Bader charges (9 atoms, 648 k-points): 42 s on 4 vCPUs (AMD EPYC)."]}}